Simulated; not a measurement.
{"title": "Selective deposition: a molecule's loss from a full layer of EtOH [ethanol] on amorphous MoO₃ with 4.1 OH per nm² (a model of molybdenum's native oxide), by H₂O [water]", "notation": "A star marks what is bound to the surface. Where an atom or a bond is called the face's, it may be the layer's.", "scope": "Only a few sorts of loss were searched, and “the by-product” is whatever leaves the layer. No other isomer of what leaves was searched.", "series": [{"series": "Selective deposition: a molecule's loss from a layer of EtOH [ethanol] on each surface, by H₂O [water]", "what_changes": "the surface"}, {"series": "Selective deposition: a molecule's loss from a layer of each inhibitor on amorphous MoO₃ with 4.1 OH per nm² (a model of molybdenum's native oxide), by H₂O [water]", "what_changes": "the inhibitor"}, {"series": "Selective deposition: a molecule's loss from a layer of EtOH [ethanol] on amorphous MoO₃ with 4.1 OH per nm² (a model of molybdenum's native oxide), by each co-reactant", "what_changes": "the co-reactant"}], "method": {"slab": "The slab is a free film of fixed area, which a learned potential quenched from the melt, gave three split water molecules on top, and annealed. r²SCAN+rVV10 then relaxed it, and found no lower form in three anneals of 2 ps from 600 K. Its lower part is held, and its back is bare. It carries a layer of C₂H₅O from EtOH, held by O–Mo bonds, in place of some of the face's OH (EtOH + OH* → C₂H₅O* + H₂O), with 5 in the cell, or 3.4 per nm². Learned potentials proposed that packing, and it's full by our own criterion. For each sort of loss up to three molecules were tried, from the half that the potential finds better held (or the nearest pairs, for a disulfide), and the easiest is given. A weaker one may go sooner, and the last ones later. For this record DFT relaxed all but the 43 held atoms of the slab's 135 (Mo₂₄C₁₀H₂₆O₇₅), in a periodic cell of 13.00 by 13.00 Å at 120° (1.46 nm²) that is 30 Å high.", "dft": "Plane-wave PAW DFT, with a cutoff of 540 eV (around which the plane waves fade out), the Γ point alone, Gaussian smearing of 0.01 eV and a dipole correction. Each gas is one molecule in a box, at the same cutoff. Structures were converged on r²SCAN+rVV10's own forces, to 0.03 eV/Å unless a doubt says otherwise, by our optimiser, in which a learned potential only chooses the next point. Each energy is then a single point with a search for lower electronic states, magnetic ones included. The values in HSE06-D3(BJ), optB88-vdW, rev-vdW-DF2 and ωB97M-V are such single points on r²SCAN+rVV10's structures, and not those methods' own minima or saddles.", "search_for_poses": "The bound state is the lowest unreacted one that the searches for reactions met, so only places near the reacting sites were tried.", "search_for_reactions": "The sorts of reaction were chosen by rule, from the molecule's groups and the face's sites. Each was searched with the potential PET-MAD (PET-MAD-S 1.6, learned from r²SCAN without spin), with D3(BJ) added, from many docked starts at a few sites of each kind, by climbing from half-made bonds and by driving them. DFT followed the likeliest paths of the likeliest sorts, going by their tops and by how firmly their products are held. A product is its own path's, where one was joined, and a lower one may lie at another site. A saddle has a negative curvature in DFT, and was followed down on both sides. No barrier was searched for between the gas, the bound state and a path's own start. A lower path, or another reaction altogether, may exist.", "warnings": "The optimiser's points go through the program's interface for dynamics, which can warn of a trajectory's energy whenever the search jumps to an unrelated structure. A real change of electronic state at a given structure shows against its single point, and is then listed as a doubt.", "states": "All of these are r²SCAN+rVV10's, unless a key names another method. An atom's number is its place in the cell, and a bonded neighbour is any atom within about 1.3 times the sum of the covalent radii, which at a saddle can be a mere contact. An imaginary wavenumber is from DFT's curvature along a direction that the optimiser's model gave, so its size is a lower limit. A slab's gap and edges are those of the whole thin slab at its k-points, surface states and underside included, so they aren't the material's own. Where a molecule has no bound empty level, its LUMO is a state of its box. The dipole is the whole cell's, and is positive where its positive end is on top. Lists of vibrations hold the other atoms still, and so can give a smaller imaginary one. Positions are those of the molecule and the atoms that hold it, with the vacuum along +z."}, "known_errors": ["This method's transition states missed our check against measurements: r²SCAN+rVV10 put 18 of 19, mostly of small molecules on silicon and metals, lower against the gas than experiments do, and was off by 0.38 eV on average (76% of their mean size, or 3.7 decades in a rate at 250 °C), and rev-vdW-DF2 by 0.30 eV (59%). A second check judged r²SCAN+rVV10's mean errors by pass marks that we fixed beforehand. Its measurements are mostly of small molecules, and its desorptions mostly of weakly bound ones, near 200 K. The 55 free-energy barriers to desorption from metals were 22% off, mostly too high, which passes, but is no better than guessing one value for all (rev-vdW-DF2 was 30% off, mostly too low, and misses). Without Au and Ag r²SCAN+rVV10's error is 32%, which would miss. The 31 on bare oxides and graphite were 18% off, which passes (rev-vdW-DF2 was 29% off, and misses). The 20 prefactors of desorption were 1.5 decades off, mostly too high, which only just passes, but is no better than guessing one value for all. The 16 free-energy barriers to a first reaction on metals were 26% off, mostly too low, which misses (rev-vdW-DF2 was 26% off, mostly too low, and misses). The 14 free-energy barriers to a layer's decomposition on metals were 51% off, mostly too high, which misses, and is no better than guessing one value for all (rev-vdW-DF2 was 50% off, and misses). The worst was four times too high, in a perfect layer that left its fragments no free site, and 3 more layers gave no value. The 10 chances that a precursor reacts at a collision were 4.2 decades off, too high in 8, which misses, and is no better than guessing one value for all (rev-vdW-DF2 was 4.0 decades off, too high in 8, and misses). About half of those references are our estimates from the dose that saturates a face, whereas the calculation is for its best site. The 12 chances that H₂ or CH₄ reacts at a collision with a metal were 1.6 decades off, too high in 12, which passes (rev-vdW-DF2 was 1.0 decades off, too high in 10, and passes). The 43 full layers' densities were 27% off, which misses. On metals the outcome was right for 42 of 43 molecules that react on heating, and 18 of 27 that leave whole, which misses. Another 5 of its slowest cases hadn't ended. No rate was checked for a precursor of Mo, Ru or Hf, on a native oxide, or for any precursor on a layer.", "Outside the rates, energies are electronic ones, extrapolated to no smearing, with no zero-point, thermal or entropy terms and no spin–orbit coupling. They hold for this slab and coverage, and the slab's size wasn't varied for this case.", "The layer is one small, perfect patch, and its neighbours' rearranging adds noise to every energy. A molecule beside a gap, a step or an earlier loss may go much sooner. One that has made further bonds to the face or to its neighbours, which this layer leaves out, may go much later.", "These are calculated steps on ideal slabs, and no forecast of whether or where a film grows, even where the methods agree. A rule that we built on such steps called 22 of 50 published cases of selective deposition rightly (44%), where always saying “no selectivity” gets 25."], "doubts": ["This is one patch of 1.5 nm² of one glass, whose sites differ from each other and from other patches'. It has a hollow about 5 Å deep. All of its Mo is Mo(VI), where a real native oxide has lower oxides and the metal beneath it, which can take or give electrons.", "Some of these results are doubtful; see the notes after them."], "binding": {"value": {"quantity": "adsorption energy, which is negative where it binds. With its sign turned it's the barrier to desorption, if none lies in the way of adsorption", "eV": {"r²SCAN+rVV10": -0.51, "HSE06-D3(BJ)": -0.07, "optB88-vdW": -0.42, "rev-vdW-DF2": -0.35, "ωB97M-V": -0.4}, "agreement": "The slab's 5 methods with dispersion agree on the sign, and span 0.44 eV, or 86% of r²SCAN+rVV10's value."}, "held_by": "1 bond between its O and the face's Mo and 1 hydrogen bond between its H and the face's O", "shortest_distances_Å": {"its O to the face's Mo": 2.39, "its H to the face's O": 2.02}, "states": {"the surface alone": {"bonded_neighbours_Å": {"Mo16": "O13 1.68, O25 1.73, O122 1.86, O77 2.06, O98 2.07"}, "bader_charges_e": {"Mo16": 2.75}, "gap_eV": {"r²SCAN+rVV10": 2.08, "HSE06-D3(BJ)": 3.01}, "band_edges_from_the_vacuum_eV": {"r²SCAN+rVV10": {"highest_filled": -7.25, "lowest_empty": -5.17}, "HSE06-D3(BJ)": {"highest_filled": -7.99, "lowest_empty": -4.98}}, "dipole_e_Å": 1.16}, "the free molecule": {"bonded_neighbours_Å": {"O136": "H137 0.96, H138 0.96", "H138": "O136 0.96"}, "bader_charges_e": {"O136": -1.13, "H138": 0.57}, "homo_lumo_gap_eV": {"r²SCAN+rVV10": 7.22, "HSE06-D3(BJ)": 7.97}}, "the bound molecule": {"bonded_neighbours_Å": {"Mo16": "O13 1.69, O25 1.73, O122 1.86, O77 2.08, O98 2.16, O136 2.39", "O136": "H138 0.97, H137 0.97, Mo16 2.39", "H138": "O136 0.97"}, "bader_charges_e": {"Mo16": 2.77, "O136": -1.18, "H138": 0.61, "sum over the atoms from the gas": 0.04}, "gap_eV": {"r²SCAN+rVV10": 2.04, "HSE06-D3(BJ)": 3.03}, "dipole_e_Å": 1.24}}, "vibrations": {"method": "r²SCAN+rVV10, harmonic, with imaginary wavenumbers written as negative", "moving_atoms": "H2O2", "zero_point_energy_less_the_reactants_eV": 0.12, "wavenumbers_per_cm": [3757, 3601, 1628, 880, 749, 621, 305, 257, 255, 235, 224, 135]}, "positions_Å": "O13 -0.13 8.20 15.94; Mo16 -1.82 8.19 15.99; O25 -2.21 7.70 14.37; O77 -2.28 10.16 15.49; O98 -3.69 8.82 16.87; O122 -2.14 6.65 16.98; O136 -1.28 9.53 17.89; H137 -1.99 10.17 18.09; H138 -0.54 10.06 17.58"}, "notes_on_the_binding": ["HSE06-D3(BJ)'s values are less sure, since the program warned of the surface alone and the bound molecule (dispersion reference change)."], "reactions": [{"sort": "the group's replacement by the co-reactant", "equation": "C₂H₅O* + H₂O → EtOH + OH*", "outcome": "DFT joined no sound path from the reactants to the product. A further search near the proposed top found a saddle.", "values": [{"quantity": "barrier, from the bound molecule to the highest saddle", "eV": {"r²SCAN+rVV10": 0.76, "HSE06-D3(BJ)": 0.33, "optB88-vdW": 0.71, "rev-vdW-DF2": 0.68, "ωB97M-V": 0.83}, "agreement": "The slab's 5 methods with dispersion span 0.50 eV, or 66% of r²SCAN+rVV10's value."}, {"quantity": "energy of the highest saddle, from the reactants apart", "eV": {"r²SCAN+rVV10": 0.25, "HSE06-D3(BJ)": 0.27, "optB88-vdW": 0.28, "rev-vdW-DF2": 0.33, "ωB97M-V": 0.43}, "agreement": "The slab's 5 methods with dispersion agree on the sign, and span 0.18 eV, or 72% of r²SCAN+rVV10's value."}, {"quantity": "reaction energy with the by-product in the gas, from the reactants apart", "eV": {"r²SCAN+rVV10": 0.08, "HSE06-D3(BJ)": 0.26, "optB88-vdW": 0.22, "rev-vdW-DF2": 0.11, "ωB97M-V": 0.2}, "agreement": "The slab's 5 methods with dispersion agree on the sign, and span 0.18 eV, about a value near zero."}], "notes": ["HSE06-D3(BJ)'s values are less sure, since the program warned of the surface before the step, the adsorbed complex, the surface after the step and the saddle (dispersion reference change)."], "states": [{"state": "the saddle", "lengths_Å": {"H137–O98": 1.18, "O136–Mo55": 2.11, "O136–H137": 1.2, "O98–Mo16": 2.07, "O98–Mo55": 3.29}, "imaginary_wavenumber_per_cm": 197, "bonded_neighbours_Å": {"Mo16": "O13 1.68, O25 1.74, O122 1.84, O98 2.07, O77 2.22, O19 2.39", "Mo55": "O9 1.69, O7 1.76, O69 1.79, O77 2.05, O136 2.11", "O98": "H137 1.18, C97 1.43, Mo16 2.07", "O136": "H138 0.96, H137 1.20, Mo55 2.11", "H137": "O98 1.18, O136 1.20"}, "bader_charges_e": {"Mo16": 2.77, "Mo55": 2.76, "O98": -1.2, "O136": -1.19, "H137": 0.65}, "gap_eV": {"r²SCAN+rVV10": 1.99, "HSE06-D3(BJ)": 2.94}, "dipole_e_Å": 1.22}, {"state": "the surface after the step", "is": "a minimum", "lengths_Å": {"H137–O77": 0.99, "O136–Mo55": 2.13, "O136–H137": 3.2}, "bonded_neighbours_Å": {"Mo16": "O13 1.68, O25 1.73, O122 1.89, O77 2.03, O136 2.07", "Mo55": "O9 1.68, O7 1.78, O69 1.79, O77 2.07, O136 2.13, O19 2.40", "O77": "H137 0.99, Mo16 2.03, Mo55 2.07", "O136": "H138 0.99, Mo16 2.07, Mo55 2.13", "H137": "O77 0.99"}, "bader_charges_e": {"Mo16": 2.76, "Mo55": 2.81, "O77": -1.22, "O136": -1.22, "H137": 0.66}, "gap_eV": {"r²SCAN+rVV10": 2.06, "HSE06-D3(BJ)": 3.01}, "band_edges_from_the_vacuum_eV": {"r²SCAN+rVV10": {"highest_filled": -7.28, "lowest_empty": -5.22}, "HSE06-D3(BJ)": {"highest_filled": -8.05, "lowest_empty": -5.04}}, "dipole_e_Å": 1.13, "other_bonds_since_the_reactants": "Mo16–O136 formed"}], "vibrations_at_its_top": {"method": "r²SCAN+rVV10, harmonic, with imaginary wavenumbers written as negative", "moving_atoms": "C2H8O4", "zero_point_energy_less_the_reactants_eV": 0.02, "wavenumbers_per_cm": [3810, 3448, 3128, 3110, 3072, 3032, 3011, 1605, 1497, 1480, 1472, 1408, 1399, 1380, 1298, 1166, 1115, 1057, 1051, 919, 914, 844, 814, 770, 742, 678, 636, 501, 474, 354, 349, 289, 282, 273, 233, 214, 193, 182, 133, 95, 60, -72]}, "positions_Å": {"the saddle": "O7 -5.83 10.97 16.88; O9 -3.99 13.14 17.24; O13 -0.86 8.53 16.85; Mo16 -2.29 8.32 15.99; O19 -4.31 8.88 14.84; O25 -1.75 8.24 14.33; Mo55 -4.22 11.61 16.56; O69 -4.37 12.00 14.81; O77 -2.59 10.52 15.99; H95 -2.39 10.79 15.07; C96 -5.14 7.88 19.32; C97 -4.84 7.80 17.84; O98 -3.64 8.52 17.54; H99 -5.28 8.92 19.62; H100 -4.34 7.44 19.90; H101 -6.06 7.34 19.53; H102 -4.68 6.77 17.51; H103 -5.67 8.22 17.27; O122 -2.64 6.52 16.18; O136 -3.57 10.74 18.37; H137 -3.59 9.58 18.07; H138 -2.68 10.98 18.65", "the surface after the step": "O7 -5.80 10.58 16.66; O9 -3.60 11.88 17.62; O13 -0.51 8.23 16.73; Mo16 -2.07 8.18 16.11; O19 -4.48 9.28 14.61; O25 -1.93 7.77 14.44; Mo55 -4.08 10.89 16.35; O69 -4.11 12.00 14.94; O77 -2.21 10.18 15.82; O122 -2.75 6.56 16.83; O136 -3.65 8.98 17.18; H137 -1.39 10.72 15.73; H138 -4.36 8.38 17.49"}}], "rates": {"about": "Rates are by transition-state theory, from each named method's energies on r²SCAN+rVV10's structures, with a value for each temperature. The spread is the range of the methods' logarithms. rev-vdW-DF2 and optB88-vdW are close kin, so their agreement shows little. Gases are ideal, with their translation, rigid rotation, symmetry number and spin. Calculated vibrations are r²SCAN+rVV10's harmonic ones, of the whole molecule and of the surface's light atoms that it engages. A small imaginary one counts as real, and any under 50 cm⁻¹ is raised to that. Every site is taken to cover 0.2 nm², to match the calculated one, to ignore its neighbours and to trap each molecule that strikes it while it's empty. Desorption follows from that by detailed balance. “At once” marks a constant over kT/h, about 10¹³ s⁻¹, where this theory fails and no spread is given. A reaction's rate is how fast an unreacted site is converted for good, if that were its only reaction. A layer's group that leaves as a molecule counts as lost only once it's in the gas. The rate includes the wait for a molecule, so it can't exceed the collisions, and methods that all reach that limit may still differ on the barrier. Tunnelling, other conformers and a weakly bound molecule's free gliding are left out, so the spread isn't the whole error. These are single steps on an ideal face, and not rates of growth.", "celsius": [150, 250, 350, 450], "gas_pressure_Pa": 10, "log10_collisions_with_a_site_per_second": [4.8, 4.7, 4.7, 4.7], "the_whole_molecule": {"vibrations": "calculated", "entropy_of_adsorption_J_per_mol_K_at_250_C_and_1_bar": -148, "desorption": {"log10_prefactor_per_second_at_250_C": 16.3, "arrhenius_activation_energy_eV_at_250_C": {"r²SCAN+rVV10": 0.39}, "log10_rate_constant_per_second": {"r²SCAN+rVV10": [11.6, 12.5, 13.1, "at once"], "rev-vdW-DF2": ["at once", "at once", "at once", "at once"], "optB88-vdW": [12.6, "at once", "at once", "at once"], "HSE06-D3(BJ)": ["at once", "at once", "at once", "at once"], "ωB97M-V": [12.9, "at once", "at once", "at once"]}}, "log10_share_of_sites_taken_if_it_did_not_react": {"r²SCAN+rVV10": [-6.8, -7.8, -8.4, -8.9], "rev-vdW-DF2": [-8.7, -9.3, -9.6, -9.9], "optB88-vdW": [-7.8, -8.6, -9.1, -9.4], "HSE06-D3(BJ)": [-12.1, -12.0, -12.0, -11.9], "ωB97M-V": [-8.1, -8.8, -9.3, -9.6], "spread": [5.3, 4.2, 3.6, 3.0]}}, "reactions": [{"equation": "C₂H₅O* + H₂O → EtOH + OH*", "vibrations": "calculated", "over_its_transition_state_from_the_bound_molecule": {"log10_prefactor_per_second_at_250_C": 12.1, "arrhenius_activation_energy_eV_at_250_C": {"r²SCAN+rVV10": 0.66, "rev-vdW-DF2": 0.58, "optB88-vdW": 0.6, "HSE06-D3(BJ)": 0.23, "ωB97M-V": 0.72}, "log10_rate_constant_per_second": {"r²SCAN+rVV10": [4.3, 5.8, 6.8, 7.6], "rev-vdW-DF2": [5.2, 6.6, 7.4, 8.1], "optB88-vdW": [4.9, 6.3, 7.3, 7.9], "HSE06-D3(BJ)": [9.4, 9.9, 10.3, 10.5], "ωB97M-V": [3.5, 5.2, 6.3, 7.1], "spread": [5.9, 4.7, 4.0, 3.4]}}, "log10_chance_that_a_colliding_molecule_reacts_before_it_leaves": {"r²SCAN+rVV10": [-7.3, -6.7, -6.3, -5.9], "rev-vdW-DF2": [-8.2, -7.4, -6.9, -6.5], "optB88-vdW": [-7.7, -7.0, -6.5, -6.2], "HSE06-D3(BJ)": [-7.4, -6.8, -6.4, -6.0], "ωB97M-V": [-9.4, -8.4, -7.7, -7.2], "spread": [2.1, 1.7, 1.4, 1.3]}, "log10_rate_per_site_per_second": {"r²SCAN+rVV10": [-2.5, -2.0, -1.6, -1.3], "rev-vdW-DF2": [-3.4, -2.7, -2.2, -1.8], "optB88-vdW": [-2.9, -2.3, -1.8, -1.5], "HSE06-D3(BJ)": [-2.7, -2.1, -1.7, -1.4], "ωB97M-V": [-4.6, -3.6, -3.0, -2.5], "spread": [2.1, 1.6, 1.4, 1.2]}}]}, "notes_on_the_results": {"doubts": ["The layer is crowded, in that its weakest molecule gains 0.3 eV less than a lone one in r²SCAN+rVV10. Any one molecule's loss can relieve that, so a fast loss may only thin the layer.", "D3's coefficients for Mo switch near these structures, by a step of about 0.17 eV for each such atom, so HSE06-D3(BJ)'s values are less sure."]}, "run_times": ["r²SCAN+rVV10 relaxation, with the learned potential PET-MAD choosing the steps, 8 runs (129 to 138 atoms): 223 to 1,315 s each on 16 vCPUs (AMD EPYC, Intel Xeon).", "r²SCAN+rVV10 single point, with a search for lower electronic states, 8 runs (129 to 138 atoms): 153 to 494 s each on 16 vCPUs (AMD EPYC, Intel Xeon).", "r²SCAN+rVV10 relaxation of a molecule in the DFT code, with the learned potential PET-MAD choosing the steps, 2 runs (3 to 9 atoms): 14 to 59 s each on 8 vCPUs (AMD EPYC, Intel Xeon).", "r²SCAN+rVV10 single point of a molecule in the DFT code, with a search for lower electronic states, 2 runs (3 to 9 atoms): 15 to 45 s each on 8 vCPUs (AMD EPYC, Intel Xeon).", "search for the step's paths with the learned potential PET-MAD and D3(BJ) (138 atoms): 5,788 s on 32 vCPUs (AMD EPYC).", "r²SCAN+rVV10 search for saddles and their ends in the DFT code, with the learned potential PET-MAD choosing the steps (138 atoms): 30,344 s on 16 vCPUs (Intel Xeon).", "search for the lowest product with the learned potential PET-MAD and D3(BJ) (138 atoms): 563 s on 32 vCPUs (AMD EPYC).", "r²SCAN+rVV10 search near a path's top in the DFT code, with the learned potential PET-MAD choosing the steps (138 atoms): 479 s on 16 vCPUs (AMD EPYC).", "rev-vdW-DF2 single point, with a search for lower electronic states, 4 runs (129 to 138 atoms): 47 to 155 s each on 16 vCPUs (AMD EPYC, Intel Xeon).", "optB88-vdW single point, with a search for lower electronic states, 4 runs (129 to 138 atoms): 47 to 164 s each on 16 vCPUs (AMD EPYC, Intel Xeon).", "HSE06-D3(BJ) single point, with a search for lower electronic states, 4 runs (129 to 138 atoms): 710 to 1,366 s each on 16 vCPUs (Intel Xeon).", "ωB97M-V single point, with a search for lower electronic states, 4 runs (129 to 138 atoms): 5,152 to 6,274 s each on 16 vCPUs (Intel Xeon).", "anneals by molecular dynamics, and relaxations with a learned potential, and not DFT (129 atoms): 59 s on one shared H100.", "rev-vdW-DF2 single point of a molecule in the DFT code, with a search for lower electronic states, 2 runs (3 to 9 atoms): 9 to 57 s each on 8 vCPUs (AMD EPYC, Intel Xeon).", "optB88-vdW single point of a molecule in the DFT code, with a search for lower electronic states, 2 runs (3 to 9 atoms): 16 to 58 s each on 8 vCPUs (AMD EPYC, Intel Xeon).", "HSE06-D3(BJ) single point of a molecule in the DFT code, with a search for lower electronic states, 2 runs (3 to 9 atoms): 10 to 69 s each on 8 vCPUs (AMD EPYC, Intel Xeon).", "ωB97M-V single point of a molecule in the DFT code, with a search for lower electronic states, 2 runs (3 to 9 atoms): 44 to 146 s each on 8 vCPUs (AMD EPYC, Intel Xeon).", "r²SCAN+rVV10 force constants by finite differences in the DFT code, 6 runs (129 to 138 atoms): 173 to 3,986 s each on 16 vCPUs (AMD EPYC, Intel Xeon).", "r²SCAN+rVV10 force constants by finite differences in the DFT code, 2 runs (3 to 9 atoms): 57 to 260 s each on 8 vCPUs (AMD EPYC, Intel Xeon)."]}